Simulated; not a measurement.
{"formula": "In3AlN4", "space_group": "Cm", "property": "point defect", "of": {"defect": "N vacancy", "site": ["N", "2a", 0.4326, 0, 0.0973]}, "method": {"name": "r²SCAN supercell at one k-point, searched from several starting structures in PBEsol, corrected for its size, and set against HSE06's band edges", "program": "VASP 6.6.1, with our DFT code for the band edges and the permittivity, and pydefect 0.10.1 for the correction", "known_error": "Seven anion vacancies' levels were 0.6 eV from measured ones on average; formation energies were 0.5 eV off for Schottky and Frenkel pairs, nearly all in halides, and a like calculation of neutral oxygen vacancies was 0.8 eV off."}, "caution": "Some of these results are doubtful; see the notes after them.", "structure": {"cell": {"a": 12.596, "b": 3.421, "c": 5.952, "beta": 117.86}, "sites": [["In", "2a", 0, 0, 0], ["In", "2a", 0.2424, 0, 0.9055], ["In", "2a", 0.4867, 0, 0.4897], ["Al", "2a", 0.7442, 0, 0.4169], ["N", "2a", 0.1964, 0, 0.2227], ["N", "2a", 0.4326, 0, 0.0973], ["N", "2a", 0.6818, 0, 0.6555], ["N", "2a", 0.9157, 0, 0.5901]], "relaxed_in": "r²SCAN", "starting_structure": "an ordered model of a disordered alloy, made by putting other elements into a structure from the Materials Project or the Crystallography Open Database and relaxing it with the learned potential PET-OMat"}, "values": {"host_band_gap_eV": 1.41, "stable_charges": [1, 0], "further_charges_may_be_stable": true, "transition_levels": [{"charges": "+1/0", "above_valence_band_eV": 1.4, "below_conduction_band_eV": 0.01, "kind": "shallow donor"}], "formation_energy_with_fermi_level_at_valence_band_top_eV": {"+1": -0.73, "0": 0.67}, "formation_energy_with_fermi_level_in_mid_gap_eV": -0.02, "growth_for_these_energies": {"chemical_potentials_from_elements_at_0_K_eV": {"N": -0.2}, "in_equilibrium_with": ["the phases into which the crystal would decompose, in its place", "elemental In", "solid AlN from the Materials Project"]}}, "ground_state": {"method": "r²SCAN", "program": "our DFT code", "energy_above_hull_meV_per_atom": 69, "magnetic_order": "none"}, "notes_on_the_results": {"notes": ["Charges from +3 to +1 were calculated, in a supercell of 72 atoms whose images lie 10.3 Å apart. There, at one mean-value k-point, away from Γ, VASP relaxed eight defect structures with PBEsol, and then, with r²SCAN, the best at each charge that the defect held. A relaxation stops, often at its first step in the second functional, once it is predicted to gain under 4 meV more in the first or 8 meV in the second, and that gain is counted. One that runs out of steps may have up to 50 meV left. The size correction (after Kumagai and Oba) uses a static permittivity of 11.2 to 12.2 by axis. Of three sites it is on the one that is lowest at a charge of +3, by 0.66 and 1.10 eV in PBEsol. Its other charges were started only there, and on another site its levels may differ. Of the four sites that N has, only three were calculated.", "Aligned by the mean electrostatic potential, HSE06's valence-band top lies 0.52 eV below r²SCAN's, and its conduction-band bottom 0.14 eV above r²SCAN's, whose gap is 0.75 eV with the supercell's settings. Unless it is said below, a deep level stays put while those edges move, so its depth changes by that edge's shift.", "The level (+1/0) is shallow: no supercell had that charge, and a hydrogen-like model with a calculated band mass of 0.13 free-electron masses binds it by roughly 0.013 eV.", "At a charge of +1, its 4 nearest In (at first 2.11 Å away) move about 0.05 Å inwards.", "By these energies the crystal can't form from N₂ at 1000 K and 1 bar (−1.03 eV for N), so, of the growths that its competing phases allow, the one that needs the least of that gas is taken, whether or not it is the best. These energies put the crystal 69 meV per atom above its competing phases of other formulas, so it is taken as level with them, which narrows the chemical potentials' range or fixes them.", "No run was made at a charge of 0, so a deeper state there isn't ruled out. No run was made at a negative charge, since the search stops where PBEsol shows no level of the defect's own for more electrons, so such a state isn't ruled out.", "With the Fermi level less than 0.73 eV above the valence-band top its energy is below zero, so it would form until it had pushed the Fermi level back. No growth is in equilibrium with so unstable a crystal. Its own atoms' chemical potentials are on average 0.07 eV higher than those that are used, and one element's may be several times that, which would shift the formation energies, but not the levels.", "The remaining notes are on the crystal's structure and ground state.", "At its size, the gap in r²SCAN is typically 20 to 40% too narrow, by our tests, and can be under half the real one."]}, "run_times": {"this_property": ["Our DFT code, r²SCAN single point (8 atoms, 80 k-points): 5 s on 4 vCPUs (AMD EPYC).", "Our DFT code, HSE06 single point (8 atoms, 135 k-points): 39 s on 16 vCPUs (AMD EPYC).", "Our DFT code, r²SCAN single point with band energies (8 atoms, 225 k-points, bands at 4 k-points): 9 s on 4 vCPUs (AMD EPYC).", "Our DFT code, r²SCAN DFPT Γ-point phonons, permittivity and Born charges with their ground state (8 atoms, 384 k-points, 384-point k-mesh for the density and further k-points of its own for the field's response): 61 s on 16 vCPUs (AMD EPYC).", "pydefect, finite-size charge corrections, 9 runs: 2 to 3 s each on 4 vCPUs, summing to 20 s.", "Its runs, timed or not, include those on the perfect crystal, and any on an element, but not those behind its hull of competing phases."]}}